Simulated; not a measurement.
{"formula": "Y3Al5O12", "space_group": "Ia-3d", "property": "a dopant's or impurity's charge states, levels and formation energy", "of": {"defect": "Nb on Y's site"}, "series": ["Guests on Y's site in Y3Al5O12 (Ia-3d)", "Nb on Y's site in different crystals"], "results": {"r²SCAN": {"method": {"name": "r²SCAN supercell at one k-point, searched from several starting structures in PBEsol, corrected for its size, and set against HSE06's band edges, with the energies of the states that are stable or nearly so from a larger supercell of 160 atoms", "program": "VASP 6.6.1 for the supercells and the alignment of the band edges, and our DFT code for the host's permittivities, gap in HSE06 and competing phases, with our own scripts for the search, the relaxations and the size correction", "known_error": "As it's run here, against 33 measured levels of 4d and 5d metals on a site (21 in Si or Ge), this method was 0.18 eV off on average, or 14% of the gap (35% at worst), and mostly too high, where guessing mid-gap is 26% off. Any that it didn't find in the gap (5) count as at its edge. That passed our mark. The tests of the method as it's run here weren't blind: the calculation, and our rules for which values count, were refined after results on those cases had been seen, though nothing was fitted to them. Formation energies were checked only for 8 interstitial 3d metals in Si, and were 0.43 eV (16%) from measured ones on average, and mostly too low.", "formation_energies": "They are VASP's, all lowered by 0.01 eV, which is our DFT code's difference from it on single points at a charge of +1, each with its own elements. That is because VASP's PAW files here are lighter."}, "values": {"host_band_gap_in_HSE06_eV": 6.25, "stable_charges": [2, 1, 0, -1], "transition_levels": [{"charges": "+2/+1", "above_valence_band_eV": 2.83, "below_conduction_band_eV": 3.42}, {"charges": "+1/0", "above_valence_band_eV": 4.24, "below_conduction_band_eV": 2.01}, {"charges": "0/-1", "above_valence_band_eV": 5.94, "below_conduction_band_eV": 0.32}], "formation_energy_with_fermi_level_at_valence_band_top_eV": {"+2": -5.79, "+1": -2.96, "0": 1.28, "-1": 7.22, "-2": 14.22}, "formation_energy_with_fermi_level_in_mid_gap_eV": 0.17, "growth_for_these_energies": {"favours_the_defect": "most", "chemical_potentials_from_elements_at_0_K_eV": {"Nb": -0.47, "Y": -3.94}, "in_equilibrium_with": ["solid YNb₃O₆ from our own calculations", "solid Al₂O₃ from the Materials Project"]}, "unpaired_electrons": {"+2": 0, "+1": 1, "0": 2, "-1": 1}, "capture_of_a_carrier": {"charge_before": 2, "captures": "electron", "zero_phonon_line_eV": 3.42, "relaxation_energy_eV": 0.92, "mean_phonon_energy_meV": 80, "huang_rhys_factor": 11.6, "classical_barrier_to_nonradiative_capture_eV": 1.7, "emission_peak_if_radiative_eV": 2.5, "emission_width_at_300_K_eV": 0.67}}, "bader_charges": {"method": "Bader's partition of r²SCAN's density in our DFT code, on VASP's structures and spins, in units of e. They are usually much smaller than formal charges.", "by_the_cell's_charge": {"+2": {"guest": 2.88, "atom_that_it_replaces": 2.25, "nearest_neighbours": [{"element": "O", "count": 8, "mean_charge": -1.53, "in_the_perfect_crystal": -1.64}]}, "+1": {"guest": 2.5, "atom_that_it_replaces": 2.25, "nearest_neighbours": [{"element": "O", "count": 8, "mean_charge": -1.57, "in_the_perfect_crystal": -1.64}]}, "0": {"guest": 2.06, "atom_that_it_replaces": 2.25, "nearest_neighbours": [{"element": "O", "count": 8, "mean_charge": -1.61, "in_the_perfect_crystal": -1.64}]}, "−1": {"guest": 1.67, "atom_that_it_replaces": 2.25, "nearest_neighbours": [{"element": "O", "count": 8, "mean_charge": -1.64, "in_the_perfect_crystal": -1.64}]}}}, "second_code": {"method": "Our DFT code repeated the stable states in r²SCAN as single points on VASP's structures and spins, with its own PAW files and its own energies of the elements. It then searched each for a lower electronic state, with the spin free and the atoms held. The structures, the band edges, any change in a larger supercell and any hydrogen-like estimate are taken from the first calculation, so those aren't checked.", "levels_above_valence_band": {"(+2/+1)": {"VASP_eV": 2.83, "dft_eV": 2.85, "difference_as_percent_of_the_gap": 0.3}, "(+1/0)": {"VASP_eV": 4.24, "dft_eV": 4.24, "difference_as_percent_of_the_gap": 0.1}, "(0/−1)": {"VASP_eV": 5.94, "dft_eV": 5.94, "difference_as_percent_of_the_gap": 0.0}}, "formation_energy_from_the_elements_in_mid_gap": {"VASP_eV": 3.65, "dft_eV": 3.64, "difference_as_percent": -0.2}, "search_by_charge": {"+2": "It found no state more than 0.05 eV lower.", "+1": "It found no state more than 0.05 eV lower.", "0": "It found no state more than 0.05 eV lower.", "−1": "It found no state more than 0.05 eV lower."}}, "g0w0": {"method": "Our DFT code ran G₀W₀ from r²SCAN, without spin–orbit coupling, on the host's own cell, with a k-mesh of 2×2×2, and on the defect's closed shells, with the supercell's 80 sites and one k-point. A closed shell's quasiparticle gives the level with the atoms held, and our own code corrects that for the cell's size, taking its charge as a point. VASP's energy of the relaxation that follows is added where an electron leaves, and subtracted where one arrives. A level that takes several electrons at once is the mean of its steps. These levels weren't converged in the cell's size or checked against measurements, and a d or f level can depend strongly on the functional from which G₀W₀ starts.", "host's_gap_eV": 7.38, "levels": {"(+2/+1)": {"r²SCAN's_level_as_percent_of_HSE06's_gap": 45, "G₀W₀'s_level_above_its_valence_band_eV": 3.11, "as_percent_of_its_gap": 42, "steps": [{"from_charge": 2, "to_charge": 1, "G₀W₀'s_level_with_the_atoms_held_eV": 4.02, "r²SCAN's_relaxation_energy_eV": 0.92, "change_in_a_larger_supercell_eV": 0.02}]}}}}, "HSE06": {"method": {"name": "HSE06 supercell at one k-point, with the atoms relaxed from where r²SCAN left them after a search in PBEsol, and corrected for its size, with r²SCAN's changes of energy in a larger supercell of 160 atoms", "program": "Our DFT code, after the semilocal runs in VASP 6.6.1, with our own scripts for the search, the relaxations and the size correction", "known_error": "As it's run here, against 33 measured levels of 4d and 5d metals on a site (21 in Si or Ge), this method was 0.12 eV off on average, or 10% of the gap (32% at worst), and mostly too high, where guessing mid-gap is 26% off. Any that it didn't find in the gap (6) count as at its edge. That passed our mark. The tests of the method as it's run here weren't blind: the calculation, and our rules for which values count, were refined after results on those cases had been seen, though nothing was fitted to them."}, "values": {"host_band_gap_eV": 6.28, "stable_charges": [2, 1, 0, -1], "transition_levels": [{"charges": "+2/+1", "above_valence_band_eV": 2.67, "below_conduction_band_eV": 3.62}, {"charges": "+1/0", "above_valence_band_eV": 4.16, "below_conduction_band_eV": 2.12}, {"charges": "0/-1", "above_valence_band_eV": 5.94, "below_conduction_band_eV": 0.34}]}}, "DD-RSH-CAM": {"method": {"name": "DD-RSH-CAM supercell at one k-point, with the atoms relaxed from where r²SCAN left them after a search in PBEsol, and corrected for its size, with r²SCAN's changes of energy in a larger supercell of 160 atoms", "program": "Our DFT code, after the semilocal runs in VASP 6.6.1, with our own scripts for the search, the relaxations and the size correction", "known_error": "As it's run here, against 31 measured levels of 4d and 5d metals on a site (21 in Si or Ge), this method was 0.17 eV off on average, or 13% of the gap (32% at worst), and mostly too high, where guessing mid-gap is 25% off. Any that it didn't find in the gap (6) count as at its edge. That passed our mark. It gave no value for 2 more. The tests of the method as it's run here weren't blind: the calculation, and our rules for which values count, were refined after results on those cases had been seen, though nothing was fitted to them."}, "values": {"host_band_gap_eV": 8.08, "stable_charges": [2, 1, 0, -1], "transition_levels": [{"charges": "+2/+1", "above_valence_band_eV": 3.56, "below_conduction_band_eV": 4.52}, {"charges": "+1/0", "above_valence_band_eV": 5.12, "below_conduction_band_eV": 2.96}, {"charges": "0/-1", "above_valence_band_eV": 7.25, "below_conduction_band_eV": 0.83}], "capture_of_a_carrier": {"charge_before": 2, "captures": "electron", "zero_phonon_line_eV": 4.52, "relaxation_energy_eV": 1.01, "mean_phonon_energy_meV": 83, "huang_rhys_factor": 12.1, "classical_barrier_to_nonradiative_capture_eV": 3.05, "emission_peak_if_radiative_eV": 3.51, "emission_width_at_300_K_eV": 0.71}}}}, "formation_energy_from_the_elements_in_mid_gap": {"about": "The guest comes from its element at 0 K, and any atom that it replaces returns to its own, so no compound limits their chemical potentials. The Fermi level is in the middle of HSE06's gap, and each method has its own lowest charge there. The elements have r²SCAN's structures and magnetic orders in each method, but for weak moments and moves worth under 0.05 eV, and any change that r²SCAN found in a larger supercell is added in each. Unless it's noted otherwise, the r²SCAN and rev-vdW-DF2 values are VASP's, shifted by our DFT code's difference from it on single points in r²SCAN. The HSE06 value comes from the same code and supercells as its levels, with no dispersion forces. The rev-vdW-DF2 value comes from single points in VASP on r²SCAN's structures and spins, at each charge within 0.5 eV of the lowest in r²SCAN. HSE06's and rev-vdW-DF2's formation energies haven't been checked against measurements. HSE06's value rests on elemental Nb and Y, and a hybrid is poorly suited to a metal with partly filled d bands.", "r²SCAN": {"program": "VASP, shifted towards our DFT code", "charge": 1, "energy_eV": 3.64}, "HSE06": {"program": "our DFT code", "charge": 1, "energy_eV": 3.62, "by_charge_with_fermi_level_at_valence_band_top_eV": {"+2": -2.19, "+1": 0.47, "0": 4.63, "−1": 10.58}}, "rev-vdW-DF2": {"program": "VASP, shifted towards our DFT code", "charge": 1, "energy_eV": 3.7}, "agreement": {"on_the_sign": "they agree", "spread_eV": 0.08, "spread_as_percent_of_the_mean_size": 2}}, "explaining_quantities": {"about": "These are for the first supercell, and the charges that came out stable, except those whose energy is only an estimate. Each functional relaxes from the last one's structure, and stops once it's predicted to gain under 8 meV more (16 in r²SCAN, after its first step), so distances may be a few hundredths of an Å off its own minimum, or still the last one's. One k-point can split bonds that should be equal, by as much as 6% for a soft centre in a narrow gap, and so a splitting of that size doesn't show a real distortion. A guest's move off its site may be false too. Orbitals are Kohn–Sham ones at the supercell's one k-point, which misses the band edges, and count from that functional's own valence-band top with no correction for the cell's charge, so they aren't transition levels. The nearest atoms needn't all be bonded.", "host_band_edges_on_r²SCAN's_structure_with_the_mean_potentials_aligned": {"r²SCAN": {"valence_band_top_eV": 0.0, "conduction_band_bottom_eV": 5.12}, "HSE06": {"valence_band_top_eV": -0.83, "conduction_band_bottom_eV": 5.42}}, "host_static_permittivity_in_r²SCAN_principal_values": [11.2, 11.2, 11.2], "r²SCAN": {"moments_and_shares": "within VASP's atomic spheres", "nearest_atoms_of_the_replaced_atom_Å": {"O": [2.31, 2.31, 2.31, 2.31, 2.44, 2.44, 2.44, 2.44]}, "by_charge": {"+2": {"no_atom_moved_in_this_functional": true, "nearest_atoms_Å": {"O": [2.1, 2.1, 2.1, 2.1, 2.26, 2.26, 2.28, 2.29]}, "guest_off_its_site_Å": 0.01, "largest_move_of_a_host_atom_Å": 0.23, "the_cell's_moment_μB": 0, "highest_filled_orbital": {"eV": -0.14, "percent_on_the_guest": 0}, "lowest_empty_orbital": {"eV": 2.6, "percent_on_the_guest": 82}}, "+1": {"no_atom_moved_in_this_functional": true, "nearest_atoms_Å": {"O": [2.17, 2.17, 2.17, 2.17, 2.32, 2.32, 2.33, 2.33]}, "guest_off_its_site_Å": 0.0, "largest_move_of_a_host_atom_Å": 0.15, "the_cell's_moment_μB": 1, "moment_on_the_guest_μB": 0.79, "highest_filled_orbital": {"eV": 2.49, "percent_on_the_guest": 81}, "lowest_empty_orbital": {"eV": 3.79, "percent_on_the_guest": 80}}, "0": {"no_atom_moved_in_this_functional": true, "nearest_atoms_Å": {"O": [2.27, 2.27, 2.26, 2.27, 2.38, 2.38, 2.39, 2.38]}, "guest_off_its_site_Å": 0.0, "largest_move_of_a_host_atom_Å": 0.07, "the_cell's_moment_μB": 2, "moment_on_the_guest_μB": 1.51, "highest_filled_orbital": {"eV": 3.54, "percent_on_the_guest": 82}, "lowest_empty_orbital": {"eV": 5.19, "percent_on_the_guest": 44}}, "-1": {"nearest_atoms_Å": {"O": [2.33, 2.33, 2.33, 2.33, 2.44, 2.44, 2.44, 2.44]}, "guest_off_its_site_Å": 0.0, "largest_move_of_a_host_atom_Å": 0.08, "the_cell's_moment_μB": 1, "moment_on_the_guest_μB": 0.87, "highest_filled_orbital": {"eV": 4.69, "percent_on_the_guest": 67}, "lowest_empty_orbital": {"eV": 5.42, "percent_on_the_guest": 1}}}}, "HSE06": {"moments_and_shares": "Hirshfeld's and Voronoi's, in our DFT code", "nearest_atoms_of_the_replaced_atom_Å": {"O": [2.3, 2.3, 2.31, 2.31, 2.44, 2.44, 2.44, 2.44]}, "by_charge": {"+2": {"nearest_atoms_Å": {"O": [2.08, 2.08, 2.08, 2.08, 2.25, 2.25, 2.27, 2.28]}, "guest_off_its_site_Å": 0.01, "largest_move_of_a_host_atom_Å": 0.24, "the_cell's_moment_μB": 0, "highest_filled_orbital": {"eV": -0.13, "percent_on_the_guest": 0}, "lowest_empty_orbital": {"eV": 3.96, "percent_on_the_guest": 68}}, "+1": {"nearest_atoms_Å": {"O": [2.15, 2.15, 2.16, 2.16, 2.32, 2.32, 2.33, 2.33]}, "guest_off_its_site_Å": 0.0, "largest_move_of_a_host_atom_Å": 0.16, "the_cell's_moment_μB": 1, "moment_on_the_guest_μB": 0.82, "highest_filled_orbital": {"eV": 2.49, "percent_on_the_guest": 69}, "lowest_empty_orbital": {"eV": 5.18, "percent_on_the_guest": 67}}, "0": {"nearest_atoms_Å": {"O": [2.26, 2.26, 2.26, 2.26, 2.39, 2.39, 2.39, 2.4]}, "guest_off_its_site_Å": 0.0, "largest_move_of_a_host_atom_Å": 0.06, "the_cell's_moment_μB": 2, "moment_on_the_guest_μB": 1.6, "highest_filled_orbital": {"eV": 3.59, "percent_on_the_guest": 70}, "lowest_empty_orbital": {"eV": 6.42, "percent_on_the_guest": 28}}, "-1": {"nearest_atoms_Å": {"O": [2.33, 2.33, 2.33, 2.33, 2.44, 2.45, 2.45, 2.45]}, "guest_off_its_site_Å": 0.0, "largest_move_of_a_host_atom_Å": 0.09, "the_cell's_moment_μB": 1, "moment_on_the_guest_μB": 0.87, "highest_filled_orbital": {"eV": 5.11, "percent_on_the_guest": 58}, "lowest_empty_orbital": {"eV": 6.59, "percent_on_the_guest": 0}}}}, "DD-RSH-CAM": {"moments_and_shares": "Hirshfeld's and Voronoi's, in our DFT code", "nearest_atoms_of_the_replaced_atom_Å": {"O": [2.3, 2.3, 2.3, 2.3, 2.46, 2.46, 2.46, 2.46]}, "by_charge": {"+2": {"nearest_atoms_Å": {"O": [2.08, 2.08, 2.08, 2.08, 2.26, 2.26, 2.28, 2.29]}, "guest_off_its_site_Å": 0.01, "largest_move_of_a_host_atom_Å": 0.24, "the_cell's_moment_μB": 0, "highest_filled_orbital": {"eV": -0.13, "percent_on_the_guest": 0}, "lowest_empty_orbital": {"eV": 5.71, "percent_on_the_guest": 69}}, "+1": {"nearest_atoms_Å": {"O": [2.14, 2.14, 2.14, 2.14, 2.34, 2.34, 2.34, 2.34]}, "guest_off_its_site_Å": 0.0, "largest_move_of_a_host_atom_Å": 0.16, "the_cell's_moment_μB": 1, "moment_on_the_guest_μB": 0.84, "highest_filled_orbital": {"eV": 2.38, "percent_on_the_guest": 70}, "lowest_empty_orbital": {"eV": 7.09, "percent_on_the_guest": 67}}, "0": {"nearest_atoms_Å": {"O": [2.25, 2.25, 2.25, 2.25, 2.41, 2.41, 2.41, 2.41]}, "guest_off_its_site_Å": 0.0, "largest_move_of_a_host_atom_Å": 0.07, "the_cell's_moment_μB": 2, "moment_on_the_guest_μB": 1.63, "highest_filled_orbital": {"eV": 3.59, "percent_on_the_guest": 70}, "lowest_empty_orbital": {"eV": 8.29, "percent_on_the_guest": 17}}, "-1": {"nearest_atoms_Å": {"O": [2.33, 2.33, 2.33, 2.33, 2.47, 2.47, 2.47, 2.47]}, "guest_off_its_site_Å": 0.0, "largest_move_of_a_host_atom_Å": 0.09, "the_cell's_moment_μB": 1, "moment_on_the_guest_μB": 0.88, "highest_filled_orbital": {"eV": 5.65, "percent_on_the_guest": 62}, "lowest_empty_orbital": {"eV": 8.4, "percent_on_the_guest": 0}}}}}, "structure": {"host": {"relaxed_in": "r²SCAN", "relaxed_by": "our DFT code", "cell": {"a": 12.01}, "sites": [["Y", "24c", 0.125, 0, 0.25], ["Al", "16a", 0, 0, 0], ["Al", "24d", 0.375, 0, 0.25], ["O", "96h", 0.0307, 0.0504, 0.649]], "starting_structure": "a measured one from the Crystallography Open Database"}, "defect_in_r²SCAN": {"supercell_vectors_Å": [[6.005, 6.005, -6.005], [6.005, 6.005, 6.005], [6.005, -6.005, -6.005]], "the_16_nearest_atoms_from_the_guest_by_charge_Å": {"+2": [["O", -1.7, -0.48, 1.14], ["O", 1.69, 1.15, -0.49], ["O", -1.69, 0.5, -1.14], ["O", 1.7, -1.14, 0.49], ["O", -0.33, -2.2, -0.37], ["O", 0.33, 0.37, 2.2], ["O", 0.32, -0.36, -2.23], ["O", -0.32, 2.24, 0.36], ["Al", 2.98, 0.01, 0.0], ["Al", -2.98, 0.01, -0.01], ["Al", 1.5, -3.01, -0.02], ["Al", -1.5, 0.02, 3.01], ["Al", -1.49, -0.01, -3.02], ["Al", 1.49, 3.02, 0.01], ["Al", -1.51, -2.95, -1.51], ["Al", 1.51, 1.51, 2.96]], "+1": [["O", -1.75, 0.53, -1.16], ["O", 1.75, 1.16, -0.53], ["O", -1.76, -0.53, 1.16], ["O", 1.76, -1.16, 0.53], ["O", -0.31, -2.27, -0.39], ["O", 0.31, 0.39, 2.27], ["O", -0.3, 2.28, 0.39], ["O", 0.31, -0.38, -2.28], ["Al", -2.99, 0.0, 0.0], ["Al", 2.99, 0.0, 0.0], ["Al", -1.49, 0.02, 3.0], ["Al", -1.49, -0.01, -3.0], ["Al", 1.49, -3.0, -0.02], ["Al", 1.49, 3.0, 0.01], ["Al", -1.51, -2.97, -1.51], ["Al", 1.51, 1.51, 2.97]], "0": [["O", -1.83, -0.64, 1.18], ["O", -1.83, 0.64, -1.18], ["O", 1.83, 1.18, -0.64], ["O", 1.83, -1.18, 0.64], ["O", 0.26, 0.39, 2.34], ["O", -0.26, -2.34, -0.39], ["O", -0.26, 2.34, 0.39], ["O", 0.26, -0.39, -2.34], ["Al", -2.98, 0.0, 0.0], ["Al", 2.98, 0.0, 0.0], ["Al", -1.5, 0.0, 2.98], ["Al", -1.5, 0.0, -2.99], ["Al", 1.5, -2.99, 0.0], ["Al", 1.5, 2.99, 0.0], ["Al", 1.49, 1.5, 2.97], ["Al", 1.49, -1.5, -2.97]], "-1": [["O", 1.89, -1.21, 0.62], ["O", 1.89, 1.21, -0.63], ["O", -1.89, -0.62, 1.21], ["O", -1.89, 0.63, -1.21], ["O", 0.25, 0.42, 2.39], ["O", -0.25, -2.39, -0.42], ["O", 0.25, -0.42, -2.39], ["O", -0.25, 2.39, 0.42], ["Al", 2.99, 0.0, 0.0], ["Al", -3.0, 0.0, 0.0], ["Al", 1.5, -2.98, -0.01], ["Al", -1.5, 0.01, 2.98], ["Al", 1.5, 2.99, 0.01], ["Al", -1.5, -0.01, -2.99], ["Y", 1.46, -1.48, 2.93], ["Y", -1.46, -2.93, 1.48]]}}}, "notes": {"on all the methods": ["Charges from +2 to −2 were calculated, in a supercell of 80 atoms whose images lie 10.4 Å apart. There, at one mean-value k-point, away from Γ, VASP relaxed 37 defect structures with PBEsol, and then, with r²SCAN, the best at each charge that the defect held. A relaxation stops, often at its first step in the second functional, once it is predicted to gain under 4 meV more in the first or 8 meV in the second (16 after its first step), and that gain is counted. One that runs out of steps may have up to 50 meV left. The size correction (after Kumagai and Oba) uses a static permittivity of 11.2. Of the structures in PBEsol, 16 began from random distortions, at charges of +2, +1, 0 and −1. Where PBEsol left other forms near the best there, the lowest few were relaxed in r²SCAN too. That stage found no clearly lower state that is counted. Since the first supercell's size can decide between close structures, one more of them, at a charge of −1, was relaxed in r²SCAN in a larger one too. No clearly lower state came of that.", "Only the nearest neighbours are listed, so longer bonds may be left out.", "Every value leaves out spin–orbit coupling, which in r²SCAN hardly changes the host's gap.", "The host was relaxed with its symmetry kept. On a coarser k-mesh that both codes took, VASP's gap with the supercell's PAW files differs from our DFT code's in HSE06 by +0.012 eV (+0.2%).", "DD-RSH-CAM's share of exact exchange comes from the electronic permittivity in r²SCAN, and wasn't made self-consistent. Fitted to the screening in the random-phase approximation on r²SCAN's bands, its inverse range is 1.45 Å⁻¹.", "The search can still miss a lower structure. In 91 settled defects of a random sample, twelve further random starting structures at each charge that they held lowered the least energy at some Fermi level by over 0.1 eV in 11, in r²SCAN's first supercell. The median of those falls was 0.4 eV (17% of the gap), and the largest 1.9 eV. Counting unstable charges too, 27 of 424 states fell by over 0.1 eV. This record's values include no such further random structures.", "To scale any error here, 0.1 eV is 1.6% of this crystal's gap in HSE06. The tests and other runs of ours that the methods' notes cite mostly used earlier builds of the programs."], "on r²SCAN": ["Aligned by the mean electrostatic potential, HSE06's valence-band top lies 0.83 eV below r²SCAN's, and its conduction-band bottom 0.31 eV above r²SCAN's, whose gap is 5.12 eV with the supercell's settings. Unless it is said below, a deep level stays put while those edges move, so its depth changes by that edge's shift.", "With r²SCAN, VASP also relaxed the states that are stable or nearly so in a larger supercell, of 160 atoms whose images lie 12.0 Å apart, and corrected them likewise. That changed their energies by −0.05 eV at +2, −0.03 eV at +1, −0.01 eV at 0 and −0.04 eV at −1. The results include those changes, while the structures and the relaxation that follows a capture are the first cell's. Any other charge takes the change of the nearest one that was repeated. Counting from the valence-band top, the first cell alone gave (+2/+1) at 2.81 eV; (+1/0) at 4.22 eV; (0/−1) at 5.97 eV.", "At a charge of +2, it has 8 O at 2.10 to 2.29 Å, where Y had 8 O at 2.31 to 2.44 Å. At a charge of +1, with one unpaired electron and 95% of the atoms' spin on one Nb, it has 8 O at 2.17 to 2.33 Å, where Y had 8 O at 2.31 to 2.44 Å. At a charge of 0, with two unpaired electrons and 93% of the atoms' spin on one Nb, it has 8 O at 2.26 to 2.39 Å, where Y had 8 O at 2.31 to 2.44 Å. At a charge of −1, with one unpaired electron and 88% of the atoms' spin on one Nb, it has 8 O at 2.33 to 2.44 Å, where Y had 8 O at 2.31 to 2.44 Å.", "At a charge of +2 the defect can capture an electron from the conduction-band bottom, which frees 3.42 eV. The atoms then move, by 1.2 amu^½ Å in mass-weighted distance, and give 0.92 eV to phonons, so the emission peaks at 2.50 eV. Of that relaxation, 0.43 eV is the correction for the cell's size, mostly for the ions' polarisation beyond it. The motion and its forces are only those within the cell. By the forces that set off that motion, the phonons' mean energy is 80 meV, and so the Huang–Rhys factor is 12. That makes the band 0.64 eV wide at half its height in the cold, and 0.67 eV at 300 K. The two states' parabolas cross 1.7 eV up, which is the classical barrier to capture without light. Any error in HSE06's gap passes into these energies. Stiff modes rule the phonons' mean energy, so the Huang–Rhys factor is a lower bound. This isn't the light of a transition within Nb's own d or f shells, which wasn't calculated. The electron is taken from its band's edge, though by this method it first traps itself in this crystal, by perhaps 0.25 eV, which would lower the zero-phonon line by as much. In our tests of an earlier version of this method in GaN, emission peaks were 0.15 to 0.9 eV too low, or 4 to 26% of its gap.", "Where Nb has a partly filled d or f shell, its levels are less sure, since r²SCAN misplaces such a shell.", "O₂ is taken as no richer than at 1000 K and 1 bar, and all else is at 0 K. With the Fermi level less than 2.96 eV above the valence-band top its energy is below zero, so it would form until it had pushed the Fermi level back.", "By this method, the last electron at a charge of −1 is bound hardly more deeply, if at all, than one that traps itself in the perfect crystal, which gains perhaps 0.25 eV with its self-interaction avoided. So it may belong or pass to the host, and that charge may not be stable. HSE06 often makes so wide a gap too narrow, by a few tenths of an eV or, in the widest, by over 2 eV, so levels may lie further from one edge or both than is given, and one just inside the true gap may be missed. The edges' error also passes into the formation energies of charged states, and of those with a shallow or localised carrier.", "The chemical potentials rest on energies at 0 K in r²SCAN, by our DFT code, of the elements, the host and any competing phases, each relaxed within its symmetry and searched for lower magnetic states in small cells. Those phases were picked from lists of known and predicted crystals by earlier calculations and learned potentials' estimates, so one may have been missed. Unmeasured cells that seem to be only the host with a little of the guest weren't counted.", "The formation energy depends only on the difference between the two chemical potentials, and other pairs may give the same.", "The potentials depend on a compound of which our lists have no measured structure. If it isn't really so stable, the defect would usually cost less."], "on HSE06": ["Our DFT code then relaxed the perfect cell and five of the defect's structures in HSE06, on the same lattice. The perfect cell's atoms moved by up to 0.01 Å, which gained 0.02 eV, and the defect's structures were given the same moves beforehand. The valence-band top and the gap of 6.28 eV are HSE06's by our DFT code for the crystal's own cell, whose atoms were relaxed likewise, but on a k-mesh and with its symmetry kept. That widened the gap by 0.03 eV.", "At each structure's end our DFT code searched for a lower electronic state, with the net spin free. The atoms were held in that search, so it can miss a state that is lower only once they have moved. For the states that count it found none more than 0.03 eV lower.", "With r²SCAN, VASP also relaxed the states that are stable or nearly so in a larger supercell, of 160 atoms whose images lie 12.0 Å apart, and corrected them likewise. That changed their energies by −0.05 eV at +2, −0.03 eV at +1, −0.01 eV at 0 and −0.04 eV at −1. HSE06 wasn't run in that cell, and its energies at those charges are given the same changes. Any other charge takes the change of the nearest one that was repeated.", "Counting from the valence-band top, the study from r²SCAN's energies, in HSE06's gap of 6.25 eV on r²SCAN's structure, has (+2/+1) at 2.83 eV; (+1/0) at 4.24 eV; (0/−1) at 5.94 eV.", "At a charge of +2, it has 8 O at 2.08 to 2.28 Å, where Y had 8 O at 2.30 to 2.44 Å. At a charge of +1, with one unpaired electron and 82% of the atoms' spin on one Nb, it has 8 O at 2.15 to 2.33 Å, where Y had 8 O at 2.30 to 2.44 Å. At a charge of 0, with two unpaired electrons and 81% of the atoms' spin on one Nb, it has 8 O at 2.26 to 2.40 Å, where Y had 8 O at 2.30 to 2.44 Å. At a charge of −1, with one unpaired electron and 81% of the atoms' spin on one Nb, it has 8 O at 2.33 to 2.45 Å, where Y had 8 O at 2.30 to 2.44 Å.", "The defect's own relaxation in HSE06 gained 0.01 eV at +2, 0.00 eV at +1, 0.00 eV at 0, 0.01 eV at −1 and 0.19 eV at −2.", "Of that relaxation, 0.42 eV is the correction for the cell's size, mostly for the ions' polarisation beyond it. The motion and its forces are only those within the cell. By the forces that set off that motion, the phonons' mean energy is 82 meV, and so the Huang–Rhys factor is 13. That makes the band 0.69 eV wide at half its height in the cold, and 0.72 eV at 300 K. The two states' parabolas cross 1.6 eV up, which is the classical barrier to capture without light. Any error in HSE06's gap passes into these energies. Stiff modes rule the phonons' mean energy, so the Huang–Rhys factor is a lower bound. This isn't the light of a transition within Nb's own d or f shells, which wasn't calculated. This hybrid's light, as it's calculated here, wasn't checked against measurement.", "Where Nb has a partly filled d or f shell, its levels are less sure, since its starting structures and spins come from semilocal functionals, and a hybrid too can misplace such a shell.", "In the study in r²SCAN, the last electron at a charge of −1 is bound hardly more deeply, if at all, than one that traps itself in the perfect crystal, which gains perhaps 0.25 eV with its self-interaction avoided. So it may belong or pass to the host, and that charge may not be stable. HSE06 often makes so wide a gap too narrow, by a few tenths of an eV or, in the widest, by over 2 eV, so levels may lie further from one edge or both than is given, and one just inside the true gap may be missed."], "on DD-RSH-CAM": ["Our DFT code then relaxed the perfect cell and five of the defect's structures in DD-RSH-CAM, on the same lattice. The perfect cell's atoms moved by up to 0.02 Å, which gained 0.08 eV, and the defect's structures were given the same moves beforehand. The valence-band top and the gap of 8.08 eV are DD-RSH-CAM's by our DFT code for the crystal's own cell, whose atoms were relaxed likewise, but on a k-mesh and with its symmetry kept. That widened the gap by 0.01 eV. DD-RSH-CAM's share of exact exchange falls from 100% at short range to 29% at long range, which is the inverse of the crystal's electronic permittivity, and is half way between at 0.3 Å.", "At each structure's end our DFT code searched for a lower electronic state, with the net spin free. The atoms were held in that search, so it can miss a state that is lower only once they have moved. For the states that count it found none more than 0.03 eV lower.", "With r²SCAN, VASP also relaxed the states that are stable or nearly so in a larger supercell, of 160 atoms whose images lie 12.0 Å apart, and corrected them likewise. That changed their energies by −0.05 eV at +2, −0.03 eV at +1, −0.01 eV at 0 and −0.04 eV at −1. DD-RSH-CAM wasn't run in that cell, and its energies at those charges are given the same changes. Any other charge takes the change of the nearest one that was repeated.", "As the Fermi level rises through the gap, the defect's charge goes from +2 to +1, then 0, then −1. (+2/+1) lies 3.56 eV above the valence-band top and 4.52 eV below the conduction-band bottom. (+1/0) lies 5.12 eV above the valence-band top and 2.96 eV below the conduction-band bottom. (0/−1) lies 7.25 eV above the valence-band top and 0.83 eV below the conduction-band bottom.", "Counting from the valence-band top, the study from r²SCAN's energies, in HSE06's gap of 6.3 eV, has (+2/+1) at 2.83 eV; (+1/0) at 4.24 eV; (0/−1) at 5.94 eV. That puts (+2/+1) 3.42 eV, (+1/0) 2.01 eV and (0/−1) 0.32 eV below HSE06's conduction-band bottom.", "At a charge of +2, it has 8 O at 2.08 to 2.29 Å, where Y had 8 O at 2.30 to 2.46 Å. At a charge of +1, with one unpaired electron and 84% of the atoms' spin on one Nb, it has 8 O at 2.14 to 2.34 Å, where Y had 8 O at 2.30 to 2.46 Å. At a charge of 0, with two unpaired electrons and 82% of the atoms' spin on one Nb, it has 8 O at 2.25 to 2.41 Å, where Y had 8 O at 2.30 to 2.46 Å. At a charge of −1, with one unpaired electron and 82% of the atoms' spin on one Nb, it has 8 O at 2.33 to 2.47 Å, where Y had 8 O at 2.30 to 2.46 Å.", "The defect's own relaxation in DD-RSH-CAM gained 0.03 eV at +2, 0.01 eV at +1, 0.01 eV at 0, 0.02 eV at −1 and 0.30 eV at −2.", "At a charge of +2 the defect can capture an electron from the conduction-band bottom, which frees 4.52 eV. The atoms then move, by 1.3 amu^½ Å in mass-weighted distance, and give 1.01 eV to phonons, so the emission peaks at 3.51 eV. Of that relaxation, 0.43 eV is the correction for the cell's size, mostly for the ions' polarisation beyond it. The motion and its forces are only those within the cell. By the forces that set off that motion, the phonons' mean energy is 83 meV, and so the Huang–Rhys factor is 12. That makes the band 0.68 eV wide at half its height in the cold, and 0.71 eV at 300 K. The two states' parabolas cross 3.1 eV up, which is the classical barrier to capture without light. Any error in DD-RSH-CAM's gap passes into these energies. Stiff modes rule the phonons' mean energy, so the Huang–Rhys factor is a lower bound. This isn't the light of a transition within Nb's own d or f shells, which wasn't calculated. This hybrid's light, as it's calculated here, wasn't checked against measurement.", "Where Nb has a partly filled d or f shell, its levels are less sure, since its starting structures and spins come from semilocal functionals, and a hybrid too can misplace such a shell.", "In the study in r²SCAN, the last electron at a charge of −1 is bound hardly more deeply, if at all, than one that traps itself in the perfect crystal, which gains perhaps 0.25 eV with its self-interaction avoided. So it may belong or pass to the host, and that charge may not be stable. In our tests on oxides of Zn, Cd or main-group metals, DD-RSH-CAM's gap was usually wider than the measured one, in nine of them by 0.7 eV on average. So this gap may be too wide, and levels may lie nearer one edge or both than is given."]}, "run_times": ["HSE06 single point, with a search for lower states, in our DFT code, 2 runs (80 atoms): 205 to 1,075 s each on 8 vCPUs (AMD EPYC, Intel Xeon).", "HSE06 relaxation, with a search for lower states, in our DFT code, 6 runs (80 atoms): 130 to 1,831 s each on 8 vCPUs (AMD EPYC, Intel Xeon).", "HSE06 band edges of the host in our DFT code (80 atoms): 66 s on 16 vCPUs (AMD EPYC).", "HSE06 relaxation of the host's own cell in our DFT code (80 atoms): 94 s on 8 vCPUs (AMD EPYC).", "HSE06 band edges of the host in our DFT code (80 atoms): 434 s on 8 vCPUs (Intel Xeon).", "DD-RSH-CAM single point, with a search for lower states, in our DFT code, 2 runs (80 atoms): 325 to 1,385 s each on 8 vCPUs (AMD EPYC, Intel Xeon).", "DD-RSH-CAM relaxation, with a search for lower states, in our DFT code, 6 runs (80 atoms): 237 to 2,419 s each on 8 vCPUs (AMD EPYC, Intel Xeon).", "DD-RSH-CAM band edges of the host in our DFT code (80 atoms): 80 s on 16 vCPUs (AMD EPYC).", "DD-RSH-CAM relaxation of the host's own cell in our DFT code (80 atoms): 570 s on 8 vCPUs (Intel Xeon).", "DD-RSH-CAM band edges of the host in our DFT code (80 atoms): 540 s on 8 vCPUs (Intel Xeon).", "HSE06 single point of a reference in our DFT code, 2 runs (1 to 2 atoms): 20 to 32 s each on 8 vCPUs (AMD EPYC).", "r²SCAN single point, with a search for lower states, in our DFT code, 5 runs (80 atoms): 51 to 168 s each on 8 vCPUs (AMD EPYC, Intel Xeon).", "r²SCAN single point of a reference in our DFT code, 2 runs (1 to 2 atoms): 5 to 11 s each on 8 vCPUs (AMD EPYC, Intel Xeon).", "G₀W₀ of the host in our DFT code (80 atoms): 156 s on 16 vCPUs (Intel Xeon).", "G₀W₀ of a doped supercell in our DFT code (80 atoms): 42 s on 16 vCPUs (AMD EPYC)."]}